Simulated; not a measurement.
{"formula": "Ba2MnCrO6", "space_group": "C2/m", "property": "effective masses", "method": {"name": "r²SCAN+U without spin–orbit coupling or phonons, as the bare bands' conductivity masses, averaged over each edge's carriers at 300 K", "program": "The DFT code and BoltzTraP2 26.3.1"}, "notes": ["A carrier's mass is the harmonic mean over directions.", "The distance to the next band is the least at one k-point, among the states within 0.1 eV of the edge.", "A density-of-states mass is that of one band with both spins which would hold as many carriers.", "The moments are held in their order, which a real crystal may have lost at 300 K. Another order, even of nearly the same energy, can halve or double a heavy mass.", "These masses can depend strongly on the U, and with the same U two codes differed by a quarter in one of our tests. Real carriers in such a crystal may hop as small polarons, which are left out.", "Coordinates of k are in the reciprocal axes of the conventional cell.", "The remaining notes are on the crystal's structure and ground state.", "In our tests on oxides, the gap in r²SCAN with a U missed measured ones by 0.5 eV on average, and was about as often too wide as too narrow.", "r²SCAN+U can choose the wrong magnetic order, or give one to a crystal that really has none.", "With a U, an order of the d orbitals can distort a crystal far more than it really does."], "caution": "Some of these results are doubtful; see the notes after them.", "values": {"electron_mass_mₑ": 4.8, "electron_masses_by_direction_mₑ": {"at 18° from c": 4.0, "along b": 4.4, "at 18° from the normal to the bc plane": 7.2}, "electron_density_of_states_mass_mₑ": 2.8, "effective_density_of_conduction_states_at_300_K_per_cm3": 1.2e+20, "conduction_bottom_at": "zone-boundary point k = (1, 0, 0)", "distance_to_the_next_conduction_band_of_its_spin_eV": 2.08, "distance_to_the_conduction_bottom_of_the_other_spin_eV": 1.24, "hole_mass_mₑ": 4.4, "hole_masses_by_direction_mₑ": {"at 4° from c": 2.1, "at 4° from the normal to the bc plane": 7.2, "along b": 17}, "hole_density_of_states_mass_mₑ": 4.8, "effective_density_of_valence_states_at_300_K_per_cm3": 2.7e+20, "valence_top_at": "zone-boundary point k = (1, 0, −0.5)", "distance_to_the_next_valence_band_of_its_spin_eV": 0.04, "distance_to_the_valence_top_of_the_other_spin_eV": 0.61}, "structure": {"cell": {"a": 9.979, "b": 5.701, "c": 4.827, "beta": 91.67}, "sites": [["Ba", "4i", 0.3322, 0, 0.245], ["Mn", "2a", 0, 0, 0], ["Cr", "2c", 0, 0, 0.5], ["O", "4i", 0.1502, 0, 0.7704], ["O", "8j", 0.0731, 0.224, 0.2583]], "relaxed_in": "r²SCAN+U (U = 1.7 eV on Mn and 1 eV on Cr)", "starting_structure": "a calculated one from the Alexandria database"}, "ground_state": {"method": "r²SCAN+U", "program": "dft", "energy_above_hull_meV_per_atom": 53, "magnetic_order": "ferrimagnetic", "kind_of_order_is_decided_in_this_method": false}, "notes_on_the_results": {"notes": ["The gap of these bands, 0.74 eV, is well under HSE06's, 2.37, but HSE06 can overstate the gaps of such compounds, so either may be the nearer.", "The remaining notes are on the crystal's structure and ground state.", "The crystal's relaxation began in space group P-3m1 with 10 atoms in the primitive cell, and didn't keep that symmetry.", "The magnetic order is undecided, since the states that were compared may fill their orbitals differently.", "Against the structure on which the magnetic orders were first compared, the lowest one's relaxation strains the crystal by up to 1.8% and shifts atoms by up to 0.09 Å."], "on_the_method": {"known_error": "We have no test on magnets or on bands as narrow as its electrons' and holes', whose masses depend strongly on the functional and the U, and whose real carriers often hop as small polarons."}}, "run_times": {"this_property": ["r²SCAN+U single point with band energies, 6 runs (10 atoms, 300 k-points, spin-polarised): from 14 s (bands at 108 k-points) to 28 s (bands at 320 k-points) on 16 vCPUs (AMD EPYC), summing to 2.1 min.", "BoltzTraP2, band interpolation and Boltzmann transport (10 atoms, 3 bands, 469 irreducible k-points): 5 s on 4 vCPUs (Intel Xeon).", "Together these used 35 vCPU-minutes."]}}